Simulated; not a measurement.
{"formula": "Al2O3", "crystal": "Al2O3", "space_group": "R-3c", "property": "how much a point defect lowers the lattice thermal conductivity", "of": {"defect": "As on O's site", "site": "18e (0.3063, 0, 0.25)", "charge": -1, "unpaired_electrons": 0, "guest's_distance_from_that_site_in_r²SCAN_Å": 0.15, "masses_amu": {"As": 74.9, "O": 16.0}, "1e20_per_cm3_as_percent_of_the_atoms": 0.085}, "series": ["Defects on O's site in Al2O3, at a charge of −1, as scatterers of heat", "As on O's site in Al2O3, at each charge, as a scatterer of heat", "As on O's site in different crystals, at a charge of −1, as a scatterer of heat"], "method": {"programs": "VASP 6.6.1 for the forces, phono3py 4.13 for three-phonon scattering and the Boltzmann equation, FourPhonon 1.3 for four-phonon scattering, and our own scripts for the sum over the three lowest branches, isotope scattering (by Tamura's formula), relaxations, force constants and T-matrix", "steps": ["The defect's spin and starting structure were taken from a separate search of ours in VASP, among several structures. By that search's energies in r²SCAN, set against HSE06's band edges, this is its stable charge for Fermi levels from 4.83 to 8.11 eV above the valence-band top, in a gap of 8.11 eV.", "It was relaxed in r²SCAN in supercells of 80 and 160 sites, and from r²SCAN's structure in HSE06 and in PBEsol in 80, each at that method's own lattice constants, in a uniform background charge. Its distances and stretching constants are given for the large supercell in r²SCAN, and for the small one in the other two.", "In each of those, force constants were calculated for the guest and its first neighbours, and for any far-moved or spin-bearing atoms and their neighbours, by moves of ±0.02 Å, with symmetry used for equivalent atoms. In r²SCAN's small supercell that was done for the nearest 17 atoms, out to about the second neighbours, and every method takes the outer ones' part from there. In r²SCAN's large supercell it was also done for 12 atoms at the ends of the bonds beyond those that the strain weakens most, and every method takes their part from there. HSE06 and PBEsol take the change from the small supercell to the large one from r²SCAN. Further out, to about 8 Å, the change in the force constants comes from the defect's strain and the pure crystal's third-order constants.", "Each phonon's rate of scattering is the T-matrix's, which holds to all orders for one defect in an endless crystal (after Mingo and others, 2010). It's averaged over the defect's orientations, multiplied by the concentration, and added to the phonon's other rates. A rate that is given for a frequency is a weighted mean over the phonons within about 12% of it, each scaled to it as the fourth power (or within about 20% and as the square, for the pure crystal's). So near a sharp resonance it can be far from the rate at that very frequency. Mass and bonds interfere, so their separate parts don't add up to the whole. A resonance here is a frequency at which one scattering channel's phase shift rises through an odd multiple of π/2, where that channel scatters as strongly as it can. It may be sharp or very broad, and is counted only if the shift goes on by at least 0.1π before it falls back. The shifts are found with the crystal's spectrum smoothed over about 0.2% of its highest frequency, so a resonance that needs a sharper feature of that spectrum, such as a flat band's edge, isn't counted. In 200 tests on coarser grids of frequencies and wavevectors, 96% gave the same result within 3%. In the others the lowest resonance moved by up to 60%, or was found on only one grid.", "The pure crystal was relaxed in each method, at 0 K and with no thermal expansion. HSE06's was relaxed in r²SCAN with the hybrid's change in the forces and stress added, as found in a supercell of 80 atoms.", "Its harmonic force constants come from moving each atom by ±0.02 Å, in r²SCAN in a supercell of 160 atoms. HSE06's and PBEsol's are those, plus the method's own difference from r²SCAN in 80 atoms. Each supercell has one k-point, away from Γ, and a cutoff of 420 eV. The dipoles' long-range part has VASP's Born charges in PBEsol, and the electronic permittivity in r²SCAN from our DFT code. It's multiplied by 1.01 in HSE06 and 0.92 in PBEsol, as fitted to their distant force constants.", "Its third- and fourth-order constants were fitted to the forces in small, randomly shaken supercells, in r²SCAN and in PBEsol. HSE06 has no fit of its own. It takes r²SCAN's, with the third order multiplied by 0.99, the ratio of the two methods' cubic forces in one shaken supercell.", "The conductivity is the lattice's alone, with three-phonon, four-phonon and natural isotope scattering, and is a mean over directions unless one is named. Relaxation times were summed over a mesh of 2,535 wavevectors, except in the three lowest branches, which our own script summed over 6,000 distinct ones that crowd towards Γ. There the three- and four-phonon rates are interpolated, with the three-phonon ones near Γ calculated on meshes two and four times as fine. For longer waves than were calculated, both are taken to fall as the square of the frequency. What the full solution of the Boltzmann equation adds to the relaxation times' result was taken from a mesh of 441 wavevectors, and the tunnelling between branches was added."], "known_error": "This method missed our pass mark against measurements at 300 K. For 11 impurities that give few free carriers, r²SCAN's added thermal resistivity is typically off by a factor of 1.6, either way, where the mark was 1.5. The worst three are off by 2.5 to 3, and the conductivity itself typically by 22%. Of 21 pairs of their samples that differ clearly, 15 are in the right order. A twelfth impurity gave no result. No oxide is in that check. It's much worse for dopants that give free carriers. For five in Si, 3C-SiC and GaN, the measured added resistivity is typically four times r²SCAN's, and can be far more, probably because the carriers' own scattering is left out. So these values aren't those of a crystal with that many free carriers. The change in the force constants is cut off beyond the nearest atoms, in every method alike. Against r²SCAN's own forces for a frozen sound wave, on ten dopants, that put the bonds' part of the scattering off by about 10% in the middle of the acoustic band, and by a typical factor of 1.5 (2.7 at worst) at the lowest frequencies tested, either way. Against published calculations of 12 defects, r²SCAN's added resistivity is within 40% for nine. For three shallow dopants it's about two to four times smaller than theirs, which we haven't explained."}, "results": {"r²SCAN": {"mean_conductivity_at_300_K_without_free_carriers_W_per_m_K": {"pure": 38.8, "1e17 per cm³": 38.8, "1e18 per cm³": 38.5, "1e19 per cm³": 36.0, "1e20 per cm³": 24.8, "1e21 per cm³": 11.3}, "defects_per_cm3_that_lower_it_by": {"a tenth": 1.4e+19, "half": 2.2e+20}, "with_1e20_defects_per_cm3": {"fall_at_300_K_percent": 36, "added_thermal_resistivity_at_300_K_m_K_per_kW": 15, "conductivity_at_300_K_with_part_of_the_scattering_W_per_m_K": {"the change of mass alone": 32.5, "the change of the bonds alone": 26.7}, "other_conductivities_W_per_m_K": {"across c, at 300 K": {"pure": 38.9, "with_defects": 25.2}, "along c, at 300 K": {"pure": 38.7, "with_defects": 24.0}, "at 200 K": {"pure": 76.0, "with_defects": 38.4}, "at 400 K": {"pure": 26.5, "with_defects": 19.1}, "at 600 K": {"pure": 16.7, "with_defects": 13.6}, "with boundaries that limit free paths to 20 nm, at 300 K": {"pure": 13.3, "with_defects": 9.71}, "with boundaries that limit free paths to 100 nm, at 300 K": {"pure": 22.5, "with_defects": 14.2}, "with boundaries that limit free paths to 1000 nm, at 300 K": {"pure": 32.2, "with_defects": 19.4}}, "below_which_half_of_the_heat_is_carried_by_relaxation_times_at_300_K": {"frequency_THz": {"pure": 5.1}, "free_path_nm": {"pure": 53}}, "mean_scattering_rates_of_phonons_at_300_K_per_ns": {"2 THz": {"by_the_defects": 3.3, "by_their_mass_alone": 0.39, "by_their_bonds_alone": 2.5, "in_the_pure_crystal": 33}, "3 THz": {"by_the_defects": 50, "by_their_mass_alone": 2.7, "by_their_bonds_alone": 17, "in_the_pure_crystal": 75}, "4 THz": {"by_the_defects": 150, "by_their_mass_alone": 14, "by_their_bonds_alone": 130, "in_the_pure_crystal": 130}, "6 THz": {"by_the_defects": 330, "by_their_mass_alone": 130, "by_their_bonds_alone": 280, "in_the_pure_crystal": 260}, "8 THz": {"by_the_defects": 230, "by_their_mass_alone": 70, "by_their_bonds_alone": 230, "in_the_pure_crystal": 360}, "12 THz": {"by_the_defects": 250, "by_their_mass_alone": 30, "by_their_bonds_alone": 250, "in_the_pure_crystal": 350}}}, "lowest_resonance": {"frequency_THz": 3.5}, "the_guest's_neighbours": [{"to": "2 Al", "distance_Å": 2.12, "stretching_constant_eV_per_Å2": 20.9}, {"to": "2 Al", "distance_Å": 2.21, "stretching_constant_eV_per_Å2": 14.9}], "O's_neighbours_in_the_pure_crystal": [{"to": "2 Al", "distance_Å": 1.85, "stretching_constant_eV_per_Å2": 6.7}, {"to": "2 Al", "distance_Å": 1.97, "stretching_constant_eV_per_Å2": 1.5}], "principal_stiffnesses_against_moving_that_atom_alone_eV_per_Å2": {"As": [13.5, 34.8, 47.9], "O in the pure crystal": [12.8, 19.9, 25.5]}}, "HSE06": {"mean_conductivity_at_300_K_without_free_carriers_W_per_m_K": {"pure": 36.7, "1e17 per cm³": 36.6, "1e18 per cm³": 36.4, "1e19 per cm³": 34.1, "1e20 per cm³": 23.8, "1e21 per cm³": 10.9}, "defects_per_cm3_that_lower_it_by": {"a tenth": 1.5e+19, "half": 2.4e+20}, "with_1e20_defects_per_cm3": {"fall_at_300_K_percent": 35, "added_thermal_resistivity_at_300_K_m_K_per_kW": 15, "conductivity_at_300_K_with_part_of_the_scattering_W_per_m_K": {"the change of mass alone": 30.9, "the change of the bonds alone": 25.5}, "other_conductivities_W_per_m_K": {"across c, at 300 K": {"pure": 36.7, "with_defects": 24.2}, "along c, at 300 K": {"pure": 36.6, "with_defects": 23.0}, "at 200 K": {"pure": 71.3, "with_defects": 36.7}, "at 400 K": {"pure": 25.2, "with_defects": 18.4}, "at 600 K": {"pure": 15.9, "with_defects": 13.0}, "with boundaries that limit free paths to 20 nm, at 300 K": {"pure": 12.9, "with_defects": 9.5}, "with boundaries that limit free paths to 100 nm, at 300 K": {"pure": 21.5, "with_defects": 13.8}, "with boundaries that limit free paths to 1000 nm, at 300 K": {"pure": 30.5, "with_defects": 18.7}}, "below_which_half_of_the_heat_is_carried_by_relaxation_times_at_300_K": {"frequency_THz": {"pure": 5.1}, "free_path_nm": {"pure": 51}}, "mean_scattering_rates_of_phonons_at_300_K_per_ns": {"2 THz": {"by_their_mass_alone": 0.41, "in_the_pure_crystal": 35}, "3 THz": {"by_their_bonds_alone": 19, "in_the_pure_crystal": 80}, "4 THz": {"by_their_mass_alone": 15}, "6 THz": {"by_the_defects": 320, "by_their_mass_alone": 130, "by_their_bonds_alone": 270, "in_the_pure_crystal": 280}, "8 THz": {"by_the_defects": 220, "by_their_mass_alone": 67, "by_their_bonds_alone": 230, "in_the_pure_crystal": 380}, "12 THz": {"by_the_defects": 250, "by_their_mass_alone": 30, "by_their_bonds_alone": 250, "in_the_pure_crystal": 380}}}, "lowest_resonance": {"frequency_THz": 3.4}, "the_guest's_neighbours": [{"to": "2 Al", "distance_Å": 2.12, "stretching_constant_eV_per_Å2": 21.0}, {"to": "2 Al", "distance_Å": 2.2, "stretching_constant_eV_per_Å2": 15.0}], "O's_neighbours_in_the_pure_crystal": [{"to": "2 Al", "distance_Å": 1.85, "stretching_constant_eV_per_Å2": 6.4}, {"to": "2 Al", "distance_Å": 1.97, "stretching_constant_eV_per_Å2": 1.4}], "principal_stiffnesses_against_moving_that_atom_alone_eV_per_Å2": {"As": [13.4, 34.4, 47.2], "O in the pure crystal": [12.7, 19.8, 25.4]}}, "PBEsol": {"mean_conductivity_at_300_K_without_free_carriers_W_per_m_K": {"pure": 35.9, "1e17 per cm³": 35.9, "1e18 per cm³": 35.6, "1e19 per cm³": 33.4, "1e20 per cm³": 23.4, "1e21 per cm³": 10.7}, "defects_per_cm3_that_lower_it_by": {"a tenth": 1.6e+19, "half": 2.4e+20}, "with_1e20_defects_per_cm3": {"fall_at_300_K_percent": 35, "added_thermal_resistivity_at_300_K_m_K_per_kW": 15, "conductivity_at_300_K_with_part_of_the_scattering_W_per_m_K": {"the change of mass alone": 30.2, "the change of the bonds alone": 25.2}, "other_conductivities_W_per_m_K": {"across c, at 300 K": {"pure": 36.1, "with_defects": 23.9}, "along c, at 300 K": {"pure": 35.5, "with_defects": 22.4}, "at 200 K": {"pure": 69.5, "with_defects": 36.0}, "at 400 K": {"pure": 24.7, "with_defects": 18.1}, "at 600 K": {"pure": 15.6, "with_defects": 12.8}, "with boundaries that limit free paths to 20 nm, at 300 K": {"pure": 12.7, "with_defects": 9.4}, "with boundaries that limit free paths to 100 nm, at 300 K": {"pure": 21.2, "with_defects": 13.7}, "with boundaries that limit free paths to 1000 nm, at 300 K": {"pure": 29.9, "with_defects": 18.5}}, "below_which_half_of_the_heat_is_carried_by_relaxation_times_at_300_K": {"frequency_THz": {"pure": 5.0}, "free_path_nm": {"pure": 49}}, "mean_scattering_rates_of_phonons_at_300_K_per_ns": {"2 THz": {"by_their_mass_alone": 0.45, "by_their_bonds_alone": 2.5, "in_the_pure_crystal": 36}, "3 THz": {"by_the_defects": 130, "by_their_mass_alone": 3.2, "by_their_bonds_alone": 17, "in_the_pure_crystal": 81}, "4 THz": {"by_the_defects": 110, "by_their_mass_alone": 19, "by_their_bonds_alone": 120}, "6 THz": {"by_the_defects": 310, "by_their_mass_alone": 120, "by_their_bonds_alone": 270, "in_the_pure_crystal": 280}, "8 THz": {"by_the_defects": 210, "by_their_mass_alone": 63, "by_their_bonds_alone": 220, "in_the_pure_crystal": 360}, "12 THz": {"by_the_defects": 250, "by_their_mass_alone": 31, "by_their_bonds_alone": 240, "in_the_pure_crystal": 380}}}, "lowest_resonance": {"frequency_THz": 3.2}, "the_guest's_neighbours": [{"to": "2 Al", "distance_Å": 2.13, "stretching_constant_eV_per_Å2": 20.2}, {"to": "2 Al", "distance_Å": 2.22, "stretching_constant_eV_per_Å2": 14.1}], "O's_neighbours_in_the_pure_crystal": [{"to": "2 Al", "distance_Å": 1.86, "stretching_constant_eV_per_Å2": 6.4}, {"to": "2 Al", "distance_Å": 1.97, "stretching_constant_eV_per_Å2": 1.6}], "principal_stiffnesses_against_moving_that_atom_alone_eV_per_Å2": {"As": [11.9, 32.0, 44.6], "O in the pure crystal": [11.6, 18.5, 23.9]}}}, "structure": {"host": {"cell_in_Å": {"r²SCAN": {"a": 4.754, "c": 12.98}, "HSE06": {"a": 4.751, "c": 12.973}, "PBEsol": {"a": 4.773, "c": 13.008}}, "sites_in_r²SCAN": [["Al", "12c", 0.0, 0.0, 0.1482], ["O", "18e", 0.3063, 0.0, 0.25]], "starting_structure": "a measured one from the Crystallography Open Database"}, "the_guest's_place_in_r²SCAN_as_fractions_of_the_cell": [0.338, 0.0, 0.25], "nearby_atoms_in_r²SCAN_in_Å_from_the_guest_with_x_along_a_and_y_in_the_plane_of_a_and_b": [["As", 0.0, 0.0, 0.0], ["Al", 0.98, 1.64, -0.92], ["Al", 0.98, -1.64, 0.92], ["Al", -1.67, 0.09, -1.44], ["Al", -1.67, -0.09, 1.44], ["O", -2.45, 1.32, -0.03], ["O", -2.45, -1.32, 0.03], ["O", 1.61, 0.18, -2.29], ["O", 1.61, -0.18, 2.29], ["O", -0.71, 1.45, -2.32], ["O", -0.71, -1.45, 2.32], ["O", -0.94, -1.51, -2.25], ["O", -0.94, 1.51, 2.25], ["O", 2.58, -1.32, 0.05], ["O", 2.58, 1.32, -0.05], ["O", 0.05, 2.98, -0.04], ["O", 0.05, -2.98, 0.04]]}, "notes": {"on all the methods": ["These values are for this defect alone, spread at random, with no clusters or precipitates. The higher concentrations may be far more than the crystal can dissolve.", "A charged defect comes with free carriers or with other defects that balance its charge, and their own scattering is left out, as is any heat that carriers conduct. For a shallow dopant, the free carriers can scatter more than the dopant does.", "The charge's pull on the ions is included only within the supercell. In 16 tests in r²SCAN, carrying it on to 11 Å by Coulomb's law typically raised the added resistivity by about 10% (from −4 to +21%), so it's probably a little low here, unless other charges screen that pull. The rates at the lowest frequencies typically rose by half, and at most nearly threefold, while some others fell. In 56 more tests it moved the lowest resonance by over 10% in about a tenth, and at most by a factor of two.", "Spin–orbit coupling is left out.", "In r²SCAN, the added resistivity at 1e20 per cm³ changes by 0.32% without the finest mesh of wavevectors, by relaxation times, and by 9.9% if the second neighbours' own force constants come from the strain alone.", "One of the pure crystal's shear moduli can be found from its long waves in two ways, which elasticity requires to agree. As speeds of sound, they differ by 7% in r²SCAN, probably from errors in the supercell's most distant force constants. ", "The pure crystal's own force constants and scattering rates were calculated once beforehand, in 304 core-hours, which the runs below leave out.", "VASP prints its BRMIX warning once in a charged cell's first, rough run, since that starts from neutral atoms' density. That one is harmless."]}, "run_times": ["r²SCAN relaxation in VASP, 2 runs (80 to 160 atoms): 303 to 1,096 s each on 16 vCPUs (Intel Xeon).", "r²SCAN force constants in VASP, 6 runs (80 to 160 atoms): 751 to 2,152 s each on 16 vCPUs (AMD EPYC, Intel Xeon).", "the change in the force constants, and the supercell's stability, 5 runs: 2 to 3 s each on 4 vCPUs (AMD EPYC, Intel Xeon).", "the change in the force constants, matched between the supercells, 3 runs: 1 to 2 s each on 4 vCPUs (Intel Xeon).", "the T-matrix, and the Boltzmann equation in phono3py, 3 runs: 223 to 342 s each on 16 vCPUs (AMD EPYC, Intel Xeon).", "the scattering's phase shifts, for any resonances, 3 runs: 80 to 111 s each on 16 vCPUs (AMD EPYC, Intel Xeon).", "HSE06 relaxation in VASP (80 atoms): 990 s on 16 vCPUs (AMD EPYC).", "HSE06 force constants in VASP, 4 runs (80 atoms): 1,102 to 3,806 s each on 16 vCPUs (AMD EPYC, Intel Xeon).", "PBEsol relaxation in VASP (80 atoms): 482 s on 16 vCPUs (AMD EPYC).", "PBEsol force constants in VASP (80 atoms): 910 s on 16 vCPUs (AMD EPYC)."]}